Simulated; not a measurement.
{"formula": "Sc5Pt2Sb", "space_group": "I4/mcm", "property": "Mössbauer parameters", "of": {"nucleus": "121Sb"}, "method": {"name": "r²SCAN", "program": "dft", "known_error": "In our tests its isomer shifts missed 16 measured ones by 0.5 mm/s on average, and its quadrupole couplings missed 83 measured ones of various elements, three of them Sb's, by 10% in the median."}, "notes": ["The parameters are for atoms at rest. Velocities are for the γ ray of 37.13 keV. The coupling is eQVzz, for the ground level's tabulated quadrupole moment Q of −543 mb (Stone, IAEA, INDC(NDS)-0833, 2021).", "The isomer shift is against InSb, from the density at the nucleus by a straight line that is fitted to the measured shifts of 16 sites. In our tests that line put InSb itself at +0.47 mm/s, and not at zero. How well it ranks similar crystals hasn't been tested.", "Spin–orbit coupling is left out, which can move the gradients at and beside Pt and Sb. In our tests it moved some heavy elements' by next to nothing, and Bi's in Bi₂Se₃ by over half."], "values": {"sites": {"Sb": {"isomer_shift_mm_per_s": 1.76, "quadrupole_coupling_mm_per_s": -0.74, "Vzz_1e21_V_per_m2": 1.69, "asymmetry": 0, "Vzz_axis": "along c (towards a neighbouring Sc)"}}}, "structure": {"cell": {"a": 7.233, "c": 12.905}, "sites": [["Sc", "4c", 0, 0, 0], ["Sc", "16l", 0.155, 0.655, 0.1413], ["Pt", "8h", 0.3596, 0.8596, 0], ["Sb", "4a", 0, 0, 0.25]], "relaxed_in": "r²SCAN", "starting_structure": "a calculated one, made by putting other elements into a structure from the Materials Project or the Crystallography Open Database and relaxing it with the learned potential PET-OMat"}, "ground_state": {"method": "r²SCAN", "program": "dft", "energy_above_hull_meV_per_atom": 24, "magnetic_order": "none"}, "notes_on_the_results": {"notes": ["By Löwdin's projections, Sb's valence shell holds 1.58 s and 4.15 p electrons, of which the p orbital along the axis of Vzz holds 1.37 electrons, and the two across it 1.39 each on average. These counts move charge from anions to cations, so they compare only between sites with like neighbours, and to about 0.03 electron. In our tests an imbalance of under 0.2 electron followed the gradient poorly. In a few test crystals an s electron was worth about −19 mm/s of shift, and a p electron +1."]}, "run_times": {"this_property": ["r²SCAN single point with electric field gradients (16 atoms, 600 k-points): 19 s on 16 vCPUs (Intel Xeon).", "r²SCAN single point with electric field gradients (16 atoms, 245 k-points): 64 s on 4 vCPUs (Intel Xeon).", "r²SCAN single point (16 atoms, 245 k-points): 84 s on 4 vCPUs (Intel Xeon).", "Together these used 15 vCPU-minutes."]}}